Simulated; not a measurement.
{"formula": "NaAgSnBr4", "space_group": "Imma", "property": "spin–orbit splittings at the band edges", "method": {"name": "r²SCAN with spin–orbit coupling", "program": "dft", "known_error": "In our tests on 11 semiconductors with no atom heavier than tellurium, r²SCAN's split-off energies were typically 5% under the measured ones (in Carrier and Wei, arXiv:cond-mat/0403409), while its gaps are usually too narrow, and its spin splittings have had only one test against measurement (Sakano et al., arXiv:1205.3005)."}, "notes": ["The bands, and so the gap, were made self-consistent with spin–orbit coupling, with no atom moved.", "The crystal has an inversion, which with time reversal keeps every level twofold, so no band's spins are split.", "Coordinates of k are in the reciprocal axes of the conventional cell.", "The remaining notes are on the crystal's structure and ground state.", "r²SCAN+rVV10 puts Cu's and Ag's filled d levels too high, so such a compound's gap is typically 1 to 2 eV too narrow, and can close."], "structure": {"cell": {"a": 8.369, "b": 8.677, "c": 11.882}, "sites": [["Na", "4c", 0.25, 0.25, 0.25], ["Ag", "4e", 0, 0.25, 0.6472], ["Sn", "4a", 0, 0, 0], ["Br", "8h", 0, 0.0184, 0.2481], ["Br", "8i", 0.2475, 0.25, 0.0004]], "relaxed_in": "r²SCAN+rVV10", "starting_structure": "a calculated one from the Alexandria database"}, "values": {"r²SCAN_gap_without_the_coupling_eV": 2.58, "r²SCAN_gap_with_the_coupling_eV": 2.53, "valence_top_at": "near k = (0.21, 0.13, 1)", "conduction_bottom_at": "Γ", "valence_spin_splitting_meV": 0, "valence_spin_splitting_coefficient_α_eV_Å": 0, "conduction_spin_splitting_meV": 0, "conduction_spin_splitting_coefficient_α_eV_Å": 0}, "ground_state": {"method": "r²SCAN+rVV10", "program": "dft", "energy_above_hull_meV_per_atom": 45, "magnetic_order": "none"}, "notes_on_the_results": {"notes": ["Without the coupling, neither edge is a threefold level that lies clear of the other bands, so no split-off energy is given."]}, "run_times": {"this_property": ["r²SCAN single point, 2 runs (14 atoms): 11 s (3×3×3 k-mesh) and 25 s (108 k-points) on 4 vCPUs (Intel Xeon).", "r²SCAN single point with band energies (14 atoms, 3×3×3 k-mesh, bands at 55 k-points): 14 s on 16 vCPUs (Intel Xeon).", "r²SCAN single point with band energies, 2 runs (14 atoms, 3×3×3 k-mesh): 24 s (bands at 28 k-points) and 40 s (bands at 30 k-points) on 4 vCPUs (Intel Xeon).", "r²SCAN+SOC single point with band energies (14 atoms, 3×3×3 k-mesh, with a search for the band edges over many further k-points): 20 s on 16 vCPUs (Intel Xeon).", "Together these used 16 vCPU-minutes."]}}